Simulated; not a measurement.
{"formula": "AgAl3", "space_group": "P-1", "property": "optical response and colour of a metal", "method": {"name": "r²SCAN", "program": "dft", "known_error": "In our tests on 21 metals, its reflectance near 633 nm missed the measured one by 4 percentage points in the median, but by 19 to 28 in copper, TiN and AuAl₂, and in an earlier test by 38 in VN."}, "notes": ["The spectrum is that of independent particles, without local fields or spin–orbit coupling. The free electrons' damping isn't calculated, but taken as 0.1 eV. The transitions between bands are smeared by 0.1 eV, and their lifetimes, which would smooth peaks and dips, are left out.", "A reflectance is a flat surface's at normal incidence, and the colour is that of its mirror reflection in daylight. They and ε are means over polarisations. The film is free-standing and has that mean ε, and the sunlight is AM1.5G. The sphere is far smaller than the wavelength, and a value for a range is a mean over photon energy. The dip is the lowest clear local minimum from 390 to 750 nm, and its place is only rough.", "r²SCAN puts the filled d bands of Ag too high, so any transitions from them begin too low, in a true metal by some tenths of an eV.", "The lowest plasmon is taken as the first energy at which ε₁ rises through zero with an ε₂ under 2, or under 5 if that zero is sharp. The strongest peak of energy loss can lie far higher. Over 8 eV ε₁ often grazes zero, so the plasmon can be many eV wide, and another zero could have counted. Its energy hasn't been tested against measurement."], "structure": {"cell": {"a": 4.837, "b": 4.974, "c": 6.436, "alpha": 104.67, "beta": 104.41, "gamma": 109.92}, "sites": [["Ag", "2i", 0.0673, 0.3169, 0.135], ["Al", "2i", 0.1895, 0.9393, 0.3789], ["Al", "2i", 0.314, 0.564, 0.6283], ["Al", "2i", 0.4368, 0.1867, 0.8731]], "relaxed_in": "r²SCAN", "starting_structure": "a calculated one from the Alexandria database"}, "values": {"unscreened_plasma_energy_of_free_electrons_eV": 8.33, "least_unscreened_plasma_energy_over_polarisations_eV": 7.94, "polarisation_of_plasmon_and_onset": "in the direction in which the crystal conducts best", "lowest_plasmon_eV": 15.09, "interband_onset_eV": null, "reflectance_percent": {"450 nm": 78, "550 nm": 76, "633 nm": 78, "650 nm": 78}, "permittivity_at_633_nm": {"ε1": -25, "ε2": 24}, "dip_in_reflectance": {"wavelength_nm": 550, "reflectance_percent": 76}, "interband_ε2": {"0.5 eV": 178, "0.75 eV": 91, "1 eV": 53, "1.25 eV": 36, "1.5 eV": 27, "2 eV": 23, "3 eV": 13, "5 eV": 2.5}, "plasmonic_quality_−ε1/ε2_at_633_nm": 1.0, "colour_CIELAB": {"L*": 90, "a*": 1, "b*": -1, "C*": 2}, "sunlight_absorbed_by_an_opaque_piece_percent": 17, "daylight_through_a_10_nm_film_percent": 13, "width_of_hyperbolic_range_eV": 0.0, "absorption_of_a_small_sphere_in_water_um2_per_um3": {"400 to 700 nm": 7.2, "700 to 1350 nm": 1.6}, "mean_interband_ε2_from_800_to_2500_nm": 67}, "ground_state": {"method": "r²SCAN", "program": "dft", "energy_above_hull_meV_per_atom": 51, "magnetic_order": "none"}, "notes_on_the_results": {"notes": ["The free electrons' plasma energy is 8.33 eV (8.9 at 9° from b, 8.1 at 33° from a and 7.9 at 39° from c). The plasmon is given for light polarised in the direction in which the crystal conducts best. With the transitions between bands, the lowest plasmon lies at 15.09 eV, where that polarisation's ε₁ rises through zero and ε₂, with the free electrons' part, is 0.44.", "For light polarised in the direction in which the crystal conducts best, the ε₂ of the transitions between bands is already over 1 at 0.3 eV, the lowest energy that is looked at, so no onset is given. A clear window, in which it stays under 1 just above the plasmon, is looked for only where the plasmon lies under 5 eV.", "At 633 nm, depending on the polarisation, the reflectance runs from 75 to 80%, a contrast of 5 points.", "The absorption of a small sphere of it in water has no strong, clear peak between 0.5 and 5 eV, but rises to 78 μm² per μm³ by 5 eV. The sphere's plasmon needs ε₁ near −3.5 and a small ε₂.", "The remaining notes are on the crystal's structure and ground state.", "The crystal's structure is within 0.1 Å of space group C2/c.", "Another structure of this formula, one from Alexandria in space group Pmmn, lies 45 meV per atom below the crystal."]}, "run_times": {"this_property": ["r²SCAN single point with independent-particle optics (8 atoms, 486 k-points, 70 bands, k·p interpolation between the k-points): 61 s on 16 vCPUs (Intel Xeon)."]}}